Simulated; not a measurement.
{"formula": "Mn3SiS2F6", "space_group": "C2", "property": "electronic permittivity and Born charges", "method": {"name": "HSE06 perturbation theory, with the ions held, on the structure from r²SCAN+U (U = 1.7 eV on Mn), in its magnetic order and averaged over that order's domains", "program": "dft", "known_error": "In our tests of HSE06 on 15 magnetic insulators, beside four in which it gave no value or didn't finish, the electronic permittivity was typically 6% from the measured one, and no crystal's mean error was much over 10%, except in two compounds of Eu, whose values were 20 and 51% too high."}, "notes": ["The indices and the reflectance, at normal incidence, hold well below the gap and above the vibrations, and the polarisability is by Clausius and Mossotti's relation. A single permittivity is a mean over directions, and the single index and the reflectance follow from the mean electronic permittivity. The principal indices are listed lowest first, and the birefringence is their spread.", "Tensors have x along a and y in the plane of a and b, and a Born tensor is that of the atom at its site's listed position, with a row for each direction of the field. An element's sites are numbered in the structure's order.", "The structure's stability wasn't tested in HSE06.", "The remaining notes are on the crystal's structure and ground state.", "In our tests on five chlorides and bromides, the gap in r²SCAN with a U was up to 1.5 eV too narrow. We have tested no fluoride, whose gap may be several eV too narrow.", "r²SCAN+U can choose the wrong magnetic order, or give one to a crystal that really has none."], "caution": "The crystal's structure or ground state is in some doubt; see the notes after the results.", "values": {"electronic_permittivity": 3.36, "refractive_index": 1.83, "principal_refractive_indices": [1.785, 1.816, 1.893], "birefringence": 0.108, "reflectance_below_the_gap": 0.086, "electronic_polarisability_Å3_per_formula_unit": 17.9, "electronic_permittivity_tensor": [[3.2, 0, 0.07], [0, 3.3, 0], [0.07, 0, 3.57]], "born_charges_e": [{"site": "Mn1", "mean": 2.34, "tensor": [[2.91, 0, 0.3], [0, 2.2, 0], [0.27, 0, 1.91]]}, {"site": "Mn2", "mean": 2.08, "tensor": [[1.8, 0.13, -0.08], [0.18, 2.08, 0.08], [-0.1, 0.16, 2.36]]}, {"site": "Si", "mean": 4.1, "tensor": [[4.31, 0, -0.15], [0, 4.25, 0], [0.2, 0, 3.74]]}, {"site": "S", "mean": -1.65, "tensor": [[-1.42, 0.07, -0.13], [0.1, -1.44, 0.05], [-0.13, 0.06, -2.07]]}, {"site": "F1", "mean": -1.18, "tensor": [[-1.01, -0.05, -0.07], [-0.07, -1.39, -0.47], [-0.1, -0.51, -1.14]]}, {"site": "F2", "mean": -1.26, "tensor": [[-1.24, 0.21, -0.13], [0.2, -1.43, 0.46], [-0.12, 0.47, -1.09]]}, {"site": "F3", "mean": -1.21, "tensor": [[-1.74, -0.14, 0.32], [-0.19, -1.03, 0.07], [0.22, 0.05, -0.87]]}]}, "structure": {"cell": {"a": 12.866, "b": 6.07, "c": 4.383, "beta": 94.44}, "sites": [["Mn", "2a", 0, 0, 0], ["Mn", "4c", 0.2421, 0.1639, 0.7344], ["Si", "2b", 0, 0.514, 0.5], ["S", "4c", 0.1832, 0.0255, 0.218], ["F", "4c", 0.0526, 0.7139, 0.7342], ["F", "4c", 0.0539, 0.3116, 0.7323], ["F", "4c", 0.1078, 0.512, 0.3058]], "relaxed_in": "r²SCAN+U (U = 1.7 eV on Mn)", "starting_structure": "a calculated one from the Open Quantum Materials Database"}, "ground_state": {"method": "r²SCAN+U", "program": "dft", "energy_above_hull_meV_per_atom": 60, "magnetic_order": "ferrimagnetic"}, "notes_on_the_results": {"notes": ["The remaining notes are on the crystal's structure and ground state.", "The crystal's relaxation began in space group P-3m1 with 12 atoms in the primitive cell, and didn't keep that symmetry.", "In rougher runs, whose k-points may differ, another magnetic order lies only 2.9 meV per Mn below the one that is given, and has a gap in r²SCAN+U that is about 0.7 eV wider."]}, "run_times": {"this_property": ["HSE06 single point (12 atoms, 18 k-points, spin-polarised): 35 s on 16 vCPUs (Intel Xeon).", "HSE06 DFPT permittivity and Born charges with their ground state (12 atoms, 18 k-points, further k-points of its own for the field's response, spin-polarised): 19 min on 16 vCPUs (Intel Xeon).", "Together these used 5.3 vCPU-hours."]}}